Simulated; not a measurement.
{"reaction": "GaCp3 + H2O → GaCp2(OH) + CpH", "what": "Exchange of Cp in tris(cyclopentadienyl)gallium with H2O, in the gas", "ligands": {"Cp": "cyclopentadienyl", "OH": "hydroxo"}, "about": "Each species is calculated as one uncharged molecule in vacuum, in its lowest form found, whatever its form in a real solid, liquid or vapour. Molecules are chosen to fill series, and some have never been made.", "series": ["Exchange of Cp in MCp3 with H2O, in the gas", "Exchange of X in GaX3 with H2O, in the gas"], "method": {"program": "The DFT code, in Gaussian basis sets, with all electrons and scalar relativity (X2C).", "structures": "Shapes, conformers and spins were searched with the learned potential OrbMol-v2. The lowest few of each spin were then relaxed in PBE0-D3(BJ), which also gave the harmonic vibrations. That used x2c-TZVPPall on C and H, and the energies' basis on other atoms.", "energies": "Single points on those structures, each with a search for lower electronic states, in x2c-TZVPPall (quadruple zeta from K on) with added diffuse functions, and with no counterpoise correction. Open shells are unrestricted, and so is a singlet where that lowers it. Each species has the spin that is lowest in ωB97M-V, which is the main method. ωB97M(2) is a double hybrid.", "CCSD(T)": "On restricted Hartree–Fock orbitals, in x2c-TZVPPall, plus MP2's change on going to x2c-QZVPPall with added diffuse functions. Hf to Hg instead have cc-pwCVTZ-PP and cc-pwCVQZ-PP, with core potentials. The valence is correlated, with any shells just under it, and the rest is frozen. It isn't extrapolated to a complete basis.", "thermal_terms": "An ideal gas at 1 bar, of rigid rotors with PBE0-D3(BJ)'s unscaled harmonic vibrations. The entropy of modes under about 100 cm⁻¹ is damped by Grimme's formula. Only one conformer counts, so entropies and free energies of floppy molecules are rough. All the methods share these terms, and the spin–orbit shift.", "charges_and_bond_orders": "Intrinsic charges and spin populations come from the DFT code's own form of intrinsic atomic orbitals, and bond orders are Wiberg–Mayer indices in similar orbitals.", "spin_orbit_coupling": "Only degenerate radicals' first-order lowering is counted, from their PBE0 orbitals, or for a free atom from the DFT code's built-in PBE atom."}, "check_against_measurements": "This reaction counts as unchecked, as the check had too few cases like it. On 30 measured exchange enthalpies (nearly all the mean, per ligand, of replacing all of a centre's halides, methyls or hydrides with HF or water), ωB97M-V is off by a mean of 5 kJ/mol (11%), and passes the marks that were set beforehand.", "check_of_the_search": "Of 139 random reactions that were searched again, with 2.5 times the effort and other random starts, 0 of 263 species and 2 of 32 saddles came out over 4 kJ/mol lower. The largest fall in a barrier was 41 kJ/mol (13%). The reaction enthalpies moved by a mean of 0.1 kJ/mol (0.04%). That leaves out 1 whose repeat hadn't ended.", "products_less_reactants": {"enthalpy_at_298_K_kJ_per_mol": {"ωB97M-V": -12.5, "PBE0-D3(BJ)": -5.0, "r²SCAN-D4": -12.3, "ωB97M(2)": -10.5, "CCSD(T)": -11.2}, "agreement": "The 5 values agree on its sign. They span 7 kJ/mol, or 60% of ωB97M-V's.", "its_parts_kJ_per_mol": {"ωB97M-V electronic energy": -12.3, "spin–orbit shift": 0.0, "PBE0-D3(BJ) zero-point energy": 4.6, "heating to 298 K": -4.8}, "PBE0-D3(BJ)_entropy_at_298_K_J_per_mol_K": 28, "ωB97M-V_Gibbs_energy_at_1_bar_kJ_per_mol": {"298 K": -21, "500 K": -28, "700 K": -35}, "D3(BJ)_dispersion's_part_of_PBE0's_value_kJ_per_mol": 15.6}, "barrier": {"path": "One step, in the reactant's spin, in which one molecule of the co-reactant binds to the centre, and passes a hydrogen to the leaving ligand's donor atom. No other mechanism was searched, and one may be faster. Any complex of the two reactants isn't calculated here. Where a Lewis acid meets a base such as NH3 or H2O, the barrier from their complex can be higher by 100 kJ/mol or more.", "search": "It's the lowest found in 32 tries with the learned potential OrbMol-v2, refined in PBE0-D3(BJ). Only the potential's own saddle, which lies close by, was followed downhill to both sides.", "check_against_measurements": "This kind of step is unchecked, as the check had no such case. A check on 9 measured activation energies (of β-hydride elimination from alkyls of B, Al and Ga, and of the decay of SiH4, Si2H6 and GeH4) missed its marks, as only 5 gave a saddle in PBE0. With ωB97M-V added for such saddles, 9 of the same cases give one, and ωB97M-V is off by a mean of 10 kJ/mol (6.3%), and most on Si2H6, whose saddle lies under its products. Its changes between like molecules are 83% off, and too few are clear for a verdict.", "from_the_separate_reactants_to_the_saddle_without_tunnelling": {"enthalpy_at_298_K_kJ_per_mol": {"ωB97M-V": 9.4, "PBE0-D3(BJ)": 6.1, "r²SCAN-D4": -4.6, "ωB97M(2)": 12.6, "CCSD(T)": 14.0}, "agreement": "The 5 values disagree on its sign. They span 19 kJ/mol, or 197% of ωB97M-V's.", "its_parts_kJ_per_mol": {"ωB97M-V electronic energy": 17.8, "spin–orbit shift": 0.0, "PBE0-D3(BJ) zero-point energy": -1.5, "heating to 298 K": -6.9}, "PBE0-D3(BJ)_entropy_at_298_K_J_per_mol_K": -164, "ωB97M-V_Gibbs_energy_at_1_bar_kJ_per_mol": {"298 K": 58, "500 K": 92, "700 K": 124}, "D3(BJ)_dispersion's_part_of_PBE0's_value_kJ_per_mol": -12.7}, "saddle_in_PBE0-D3(BJ)": {"imaginary_wavenumber_cm⁻¹": 985, "breaking": [{"bond": "O–H", "length_Å": 1.344, "order": 0.32}, {"bond": "Ga–C", "length_Å": 3.221, "order": 0.0}], "forming": [{"bond": "C–H", "length_Å": 1.321, "order": 0.45}, {"bond": "Ga–O", "length_Å": 1.901, "order": 0.6}], "moving_hydrogen's_intrinsic_charge_e": 0.31, "centre's_intrinsic_charge_e": 0.95, "atoms_Å": "Ga 0.000 0.000 0.000; C 1.874 -0.463 -0.541; C 2.636 0.789 -0.550; C 3.523 0.764 0.480; C 3.416 -0.503 1.160; C 2.464 -1.253 0.546; H 1.681 -0.968 -1.490; H 2.478 1.597 -1.249; H 4.200 1.561 0.754; H 4.002 -0.800 2.019; H 2.167 -2.262 0.794; C -0.385 2.311 2.211; C -1.714 1.772 2.442; C -1.641 0.412 2.451; C -0.256 0.030 2.299; C 0.512 1.196 2.263; H -0.086 3.325 2.443; H -2.617 2.363 2.494; H -2.470 -0.277 2.523; H 0.147 -0.966 2.431; H 1.590 1.238 2.188; C -1.323 -1.132 -2.052; C -0.638 -2.249 -2.439; C -0.441 -3.093 -1.299; C -1.005 -2.500 -0.205; C -1.532 -1.199 -0.609; H -1.639 -0.317 -2.687; H -0.285 -2.460 -3.439; H 0.086 -4.036 -1.306; H -1.040 -2.894 0.800; H -2.419 -0.779 -0.143; O -0.488 1.799 -0.372; H -0.452 2.250 0.894; H -1.384 1.879 -0.706"}}, "rates": {"method": "Transition-state theory for this one path, with no tunnelling or recrossing, for a free precursor molecule in 100 Pa of the co-reactant. It's capped where the step or its reverse would outrun the collisions of hard spheres 5 Å across. Where the two bind by over about 90 kJ/mol, most of the precursor can be held as their complex, and reacts more slowly than this. It's the forward rate alone, in the high-pressure limit, so a small molecule at a reactor's pressure can be far slower, and a surface far faster. The rates aren't checked against measurements, and an error of 10 kJ/mol changes one 8-fold at 300 °C. The methods share their entropies, whose error can be tenfold too, and isn't in the spread.", "200 °C": {"log10_of_the_rate_per_s": {"ωB97M-V": 0.4, "PBE0-D3(BJ)": 0.7, "r²SCAN-D4": 1.9, "ωB97M(2)": 0.0, "CCSD(T)": -0.1}, "spread_across_methods_in_powers_of_ten": 2.0, "in_ωB97M-V": {"set_by": "the saddle", "ΔH_kJ_per_mol": 9, "log10_of_the_prefactor_of_exp(−ΔH/RT)_per_s": 1.4}}, "300 °C": {"log10_of_the_rate_per_s": {"ωB97M-V": 0.6, "PBE0-D3(BJ)": 0.9, "r²SCAN-D4": 1.9, "ωB97M(2)": 0.4, "CCSD(T)": 0.2}, "spread_across_methods_in_powers_of_ten": 1.7, "in_ωB97M-V": {"set_by": "the saddle", "ΔH_kJ_per_mol": 10, "log10_of_the_prefactor_of_exp(−ΔH/RT)_per_s": 1.5}}, "400 °C": {"log10_of_the_rate_per_s": {"ωB97M-V": 0.9, "PBE0-D3(BJ)": 1.1, "r²SCAN-D4": 1.9, "ωB97M(2)": 0.6, "CCSD(T)": 0.5}, "spread_across_methods_in_powers_of_ten": 1.4, "in_ωB97M-V": {"set_by": "the saddle", "ΔH_kJ_per_mol": 11, "log10_of_the_prefactor_of_exp(−ΔH/RT)_per_s": 1.7}}}, "species": [{"species": "GaCp3", "name": "tris(cyclopentadienyl)gallium", "formula": "C15H15Ga", "spin": "singlet", "starts_relaxed": {"by the learned potential": 40, "by DFT, until clearly higher": 3}, "in_PBE0-D3(BJ)": {"bonds_to_the_centre": [{"ligand": "Cp", "count": 3, "binds": "by 1 of its 5 possible donor atoms", "distances_Å": {"Ga–C": [2.022, 2.619, 2.627, 3.28, 3.284]}, "sum_of_those_bonds'_orders": 0.95, "relaxed_force_constant_N_per_m": 164, "ligand's_intrinsic_charge_e": -0.3}], "angles_degrees": {"Cp–Ga–Cp": [120]}, "centre's_charge_e": {"intrinsic": 0.9, "Bader": 1.29}, "dipole_moment_D": 0.0, "highest_filled_level_eV": -6.36, "orbital_gap_eV": 5.57, "zero_point_energy_kJ_per_mol": 655.6, "entropy_at_298_K_J_per_mol_K": 514, "strongest_harmonic_infrared_bands_[cm⁻¹,km/mol]": [[395, 82], [668, 77], [770, 321], [870, 451], [1006, 97]], "atoms_Å": "Ga 0.000 0.000 0.000; C 1.651 -0.038 -1.167; C 1.802 1.401 -1.300; C 2.707 1.825 -0.357; C 3.184 0.695 0.367; C 2.580 -0.438 -0.122; H 1.369 -0.686 -1.991; H 1.284 2.010 -2.027; H 2.999 2.850 -0.178; H 3.894 0.730 1.181; H 2.751 -1.457 0.193; C -0.013 1.102 1.696; C -1.221 1.851 1.394; C -2.276 1.227 2.015; C -1.787 0.111 2.749; C -0.425 0.033 2.590; H 0.976 1.550 1.719; H -1.255 2.745 0.788; H -3.314 1.522 1.944; H -2.396 -0.574 3.323; H 0.245 -0.684 3.042; C -1.772 -0.499 -1.858; C -1.164 -1.352 -2.748; C -0.667 -2.483 -2.041; C -0.963 -2.341 -0.707; C -1.636 -1.066 -0.527; H -2.274 0.430 -2.084; H -1.060 -1.185 -3.811; H -0.128 -3.309 -2.483; H -0.748 -3.042 0.087; H -2.339 -0.872 0.277"}}, {"species": "H2O", "name": "water", "formula": "H2O", "smiles": "O", "spin": "singlet"}, {"species": "GaCp2(OH)", "name": "bis(cyclopentadienyl)(hydroxo)gallium", "formula": "C10H11GaO", "spin": "singlet", "starts_relaxed": {"by the learned potential": 32, "by DFT, until clearly higher": 4}, "in_PBE0-D3(BJ)": {"bonds_to_the_centre": [{"ligand": "Cp", "count": 1, "binds": "by 1 of its 5 possible donor atoms", "distances_Å": {"Ga–C": [2.002, 2.629, 2.631, 3.289, 3.29]}, "sum_of_those_bonds'_orders": 0.93, "relaxed_force_constant_N_per_m": 179, "ligand's_intrinsic_charge_e": -0.31}, {"ligand": "Cp", "count": 1, "binds": "by 2 of its 5 possible donor atoms", "distances_Å": {"Ga–C": [2.141, 2.144, 2.815, 2.817, 3.154]}, "sum_of_those_bonds'_orders": 0.99, "ligand's_intrinsic_charge_e": -0.3}, {"ligand": "OH", "count": 1, "distances_Å": {"Ga–O": 1.782}, "bond_order": 0.87, "relaxed_force_constant_N_per_m": 358, "ligand's_intrinsic_charge_e": -0.43}], "angles_degrees": {"Cp–Ga–Cp": [124], "Cp–Ga–O": [112, 125]}, "centre's_charge_e": {"intrinsic": 1.04, "Bader": 1.5}, "dipole_moment_D": 0.99, "highest_filled_level_eV": -6.46, "orbital_gap_eV": 5.7, "zero_point_energy_kJ_per_mol": 473.1, "entropy_at_298_K_J_per_mol_K": 457, "strongest_harmonic_infrared_bands_[cm⁻¹,km/mol]": [[775, 130], [784, 95], [859, 147], [881, 224], [1003, 76]], "atoms_Å": "Ga 0.000 0.000 0.000; C -0.956 -0.260 -1.740; C -1.376 -1.643 -1.526; C -0.464 -2.465 -2.129; C 0.521 -1.665 -2.788; C 0.225 -0.343 -2.597; H -1.668 0.556 -1.813; H -2.251 -1.940 -0.966; H -0.474 -3.545 -2.104; H 1.370 -2.048 -3.337; H 0.764 0.509 -2.984; C -0.570 2.756 0.030; C -1.936 2.486 0.126; C -2.137 1.485 1.079; C -0.887 1.107 1.607; C 0.120 1.923 0.934; H -0.105 3.465 -0.640; H -2.709 2.942 -0.475; H -3.085 1.047 1.354; H -0.708 0.511 2.492; H 1.150 2.020 1.249; O 1.285 -1.068 0.621; H 1.463 -1.789 0.013"}}, {"species": "CpH", "name": "cyclopentadiene", "formula": "C5H6", "smiles": "C1=CCC=C1", "spin": "singlet"}], "run_times": ["search over shapes, conformers and spins, with the learned potential OrbMol-v2, 4 runs (3 to 31 atoms): 13 to 424 s each on 4 vCPUs (AMD EPYC, Intel Xeon).", "PBE0-D3(BJ) relaxations and vibrations, in the DFT code (31 atoms): 624 s on 16 vCPUs (AMD EPYC).", "single points in four functionals, with PBE0's charges and bond orders, in the DFT code, 2 runs (31 to 34 atoms): 253 to 378 s each on 16 vCPUs (Intel Xeon).", "PBE0-D3(BJ) relaxations and vibrations, in the DFT code, 2 runs (3 to 11 atoms): 7 to 23 s each on 4 vCPUs (AMD EPYC).", "single points in four functionals, with PBE0's charges and bond orders, in the DFT code, 2 runs (3 to 11 atoms): 13 to 40 s each on 4 vCPUs (AMD EPYC).", "PBE0-D3(BJ) relaxations and vibrations, in the DFT code (23 atoms): 632 s on 8 vCPUs (AMD EPYC).", "single points in four functionals, with PBE0's charges and bond orders, in the DFT code (23 atoms): 251 s on 8 vCPUs (AMD EPYC).", "CCSD(T) in a triple-zeta basis, and MP2 in a quadruple-zeta one, in the DFT code, 2 runs (31 to 34 atoms): 95 to 101 s each on one H200.", "CCSD(T) in a triple-zeta basis, and MP2 in a quadruple-zeta one, in the DFT code (3 atoms): 3 s on 4 vCPUs (AMD EPYC).", "CCSD(T) in a triple-zeta basis, and MP2 in a quadruple-zeta one, in the DFT code (23 atoms): 31 s on one H100.", "CCSD(T) in a triple-zeta basis, and MP2 in a quadruple-zeta one, in the DFT code (11 atoms): 24 s on 8 vCPUs (AMD EPYC).", "search for the saddle point, with the learned potential OrbMol-v2 (34 atoms): 1,152 s on 4 vCPUs (AMD EPYC).", "PBE0-D3(BJ) saddle search and vibrations, in the DFT code (34 atoms): 363 s on 16 vCPUs (AMD EPYC)."]}